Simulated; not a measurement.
{"film": "amorphous In–Ga–Zn oxide (In:Ga:Zn = 10:1:1)", "defect": "one or two trapped holes", "series": "Trapped holes in amorphous In–Ga–Zn oxide (In:Ga:Zn = 10:1:1), from site to site", "method": "Plane-wave PAW DFT in our DFT code, at the one k-point (¼, ¼, ¼) and at the film's own fixed lattice. r²SCAN found the structures, with the middle of a smooth cutoff at 330 eV in the searches and then at 540 eV. HSE06, DD-PBE0 and HISS are single points at those structures, at 510 eV. DD-PBE0 has 1/ε∞ = 0.25 of exact exchange, by the film's calculated ε∞, and HISS is a double range-separated hybrid. An even number of electrons was relaxed without spin, and then tested for a lower magnetic state in r²SCAN, but not in the hybrids. \"HSE06, relaxed\" is no single point, but has each structure converged again in HSE06. At each charge DFT relaxed starting structures about the site. Where a first round of those gave a form of the wanted sort, with an even number of electrons, a learned potential proposed more. The lowest form of that sort was taken, which needn't be the lowest in the cell. Where hops were searched, it then settled, step by step, into any lower minimum that it reaches with its charge kept, either over less than 0.2 eV or, if that minimum is no hop away, by a way no higher than its lowest hop. The film wasn't annealed about it. No atom comes or goes, and charge 0 is the perfect film. At +2 two O are bonded, as a peroxide. The first starts lay within about 3.5 Å of the chosen O, and were followed wherever they relaxed to. At +1 one hole is trapped, within 4.2 Å of the chosen O, and may lie on other atoms. A single hole counts as trapped if two atoms have at least 0.45 of its spin in r²SCAN, by Hirshfeld's moments. r²SCAN tends to spread a hole, and to distort the film too little about it. It may find none where a hybrid would, and the hybrids' single points may bind one too weakly. That, or a missed form, would make the correlation energy U too low. So a hole was also relaxed in HSE06 directly, with the metals pushed back from one O near the defect, and the spin set there. It began from r²SCAN's lowest minimum, or from the form with no hole, and r²SCAN's starts may include its result. In \"HSE06, relaxed\", levels and comparisons between sites take the lower of the two forms, unless that hole went over 4.2 Å away. Where it's over 0.1 eV the lower, those comparisons leave out the other methods' values that involve this charge, as a film's means always do. They leave out those values in every method where HSE06's hole didn't stay at the defect, and r²SCAN's lies over 0.2 eV above one that spread or went elsewhere. A formation energy has the Fermi level at the same method's conduction edge and has Kumagai and Oba's correction for a charge's images. A level (q/q′) is the Fermi level at which those charges' lowest forms tie. Unless they say otherwise, levels are counted from the same method's conduction edge in the perfect cell, with its atoms at rest, so a positive one is in the band. The valence edge is that cell's highest filled level, and a level under it means that the holes would rather be in the band. Two charges' forms may lie at different places, and what is calculated from both then includes the energy of that move. The edges are from a 2×2×2 mesh through Γ. Electrons that spread over more than a quarter of the atoms are the band's, and give no value. Atoms' charges and spins, lengths and harmonic wavenumbers are r²SCAN's, the last with all but the defect's own atoms held. A free energy adds the ideal gases, those atoms' modes and an O₂'s spin states, less the chosen O's three modes for each O of the film that those atoms include or replace, and no other change in the film's vibrations or edges. To see whether the glass itself had relaxed, each of r²SCAN's forms was undone and relaxed, which can miss a gain. A form one hop away wasn't, and may include one. It's the end of a hop that was recorded, and others may end lower. In, Ga and Zn count as bonded to O, F or N within 2.65, 2.35 and 2.5 Å, and to Cl within 0.35 more. Two anions are bonded within 2.1 Å, or 2.3 with Cl. A metal's count of O leaves out an added O₂. Its bond to O is broken or made if it passes that length by 0.15 Å on both sides. Coordinates are in Å from the middle of the defect's anions, or from the O that has most of a lone hole, as are a form's distances to the chosen site and to other forms. The film's change leaves out any atom that is added or taken out, with its bonds.", "film's_making": "The film is modelled by 7 cubic, periodic and stoichiometric cells of 177 atoms, with no surface and no hydrogen of their own. A learned potential cooled each from a melt, at 30 K/ps from 1,900 to 700 K, at no pressure. Most compositions were cooled more slowly, but those like this one then tend to crystallise. 1 more of this film's cells was dropped for beginning to crystallise. r²SCAN relaxed the cells to zero pressure, though a cube keeps a shear stress of about 1 GPa, and aged them: it put a vacancy (neutral, and +2) or a proton at each O, or a hydride beside each metal atom, relaxed, undid that and relaxed again, and kept any form that was over 0.04 eV lower with no O–O or metal–metal bond. A wider search can still find lower ones. A sputtered or ALD film isn't made so, and its structure may differ.", "known_errors": "At 30 sites of ten such defects in three compositions, r²SCAN's search was repeated with up to twice the starts and other random shakes. Of their 55 forms, 51 kept their energy within 0.05 eV. The other four differed by 0.3 to 0.5 eV (20 to 35% of r²SCAN's mean gap), two each way, so a search can miss a lower form. In cells four times as large, relaxed again in r²SCAN at the lower cutoff and with no new search, 55 formation energies moved by 0.13 eV, and 39 levels by 0.12 (root mean squares; both about 9% of that gap). Those of charged added O, of two holes and of two trapped electrons moved by up to 0.5. One lone hole spread further there. At the same structures, 16 r²SCAN levels differed in VASP by 0.04 eV, and 47 formation energies by 0.08 (root mean squares; 3 and 6% of that gap). From each method's conduction edge, 27 two-electron levels of added O, and of N, F or Cl in an O's place, lay on average 0.60 eV higher in r²SCAN than in the RPA with G₀W₀'s edge, and 0.42 higher in HSE06 (20 and 14% of G₀W₀'s gap). DD-PBE0's and HISS's differed from the RPA's by 2 and 4% of it (root mean squares).", "lab_check": "No energy or level of this defect in an amorphous film was compared with a measurement, so those and their trends with composition are unchecked. We found no sound measured energy of a peroxide of In, Ga or Zn. In crystals, the enthalpies of making Li₂O₂, SrO₂ and BaO₂ from their metals' oxides and O₂ were compared with measured ones, at 298 K and with r²SCAN's harmonic modes. HSE06's were too high by 0.29 eV for each added O (a root mean square; 49% of their size), which misses our bar of 0.2 eV, DD-PBE0's by 49%, HISS's by 41% and r²SCAN's by 27%. HSE06's changes between metals were off by 17% of the measured changes, within our bar of 50%. In crystalline β-Ga₂O₃ a spin resonance is put down to a hole that traps itself on one O, though that is disputed. r²SCAN's search found none there, which is a miss. HSE06's direct relaxation was added after that, and so doesn't count, but traps one, with its level 0.14 eV (3% of the gap) over the valence edge. HSE06's gap of amorphous InGaZnO₄ is 21% under measured ones, and DD-PBE0's and HISS's are 8 to 9% over.", "cell": {"atoms": "In60 Ga6 Zn6 O105", "side_Å": 13.31, "film's_density_g/cm³": 6.57}, "site": "cell 6, site 85, an O that was chosen for having the largest share of its cell's highest filled level in r²SCAN", "that_O_in_the_perfect_film": {"its_metals_(and_how_many_O_each_has)": "In at 2.04 Å (6 O), In at 2.06 Å (5 O), In at 2.11 Å (6 O)", "Bader_charge_e": -1.26, "electron's_potential_energy_over_the_mean_at_O_eV": 0.6, "atoms_within_3.5_Å_of_it_xyz": "O 0.00 0.00 0.00; In -1.27 -0.47 -1.53; In 1.22 1.54 -0.62; In 0.61 -0.47 1.97; O 2.28 0.80 1.08; O -2.54 0.78 -0.21; O -0.45 1.73 -2.12; O -0.82 -2.18 1.68; O 1.74 -2.09 1.04; O 2.29 -1.06 -1.61; O -0.64 1.08 2.86; O -1.14 -2.71 -1.30; In 0.28 -3.23 0.13; In -2.61 1.32 1.81; In -1.77 2.85 -0.86; In 3.34 -0.97 0.29"}, "cell's_gap_eV": {"r²SCAN": 1.04, "HSE06": 2.03, "DD-PBE0": 2.72, "HISS": 2.94, "HSE06, relaxed": 2.1}, "calculated_static_permittivity_in_the_correction": 14.6, "charges": [{"charge": "+2", "starting_structures": "43, of which 1 shared their charge with a band, or had no bond to hold it", "it_is": "a peroxide ion", "bonds": ["O–O at 1.478 Å"], "its_anions": [{"atom": "O", "its_metals_(and_how_many_O_each_has)": "In at 2.17 Å (6 O), In at 2.25 Å (5 O)", "Bader_charge_e": -0.71}, {"atom": "O", "its_metals_(and_how_many_O_each_has)": "In at 2.27 Å (5 O), In at 2.36 Å (6 O), In at 2.38 Å (6 O)", "Bader_charge_e": -0.72}], "from_the_chosen_site_Å": 2.02, "film's_change": {"furthest_move": "O by 1.34 Å", "move_over_0.5_Å": "2 O", "bonds_broken": "2 In–O"}, "atoms_within_3.5_Å_xyz": "O -0.65 0.23 0.26; O 0.65 -0.23 -0.26; In -0.25 2.43 0.52; In 1.93 -0.17 1.71; O 0.28 -1.29 2.35; In 1.71 1.02 -1.83; In -2.70 0.18 -0.45; O 0.57 1.59 2.27; In -1.18 -2.38 1.32; In 1.61 -2.15 -1.31; O 1.41 2.70 -0.65; O 1.04 -0.70 -2.95; O -1.98 0.13 -2.54; O -1.88 2.48 -0.88; O -2.62 -2.02 -0.18; O 2.89 -1.79 0.27; In -0.87 0.29 3.30; O 3.16 1.17 0.69; O 0.21 -3.46 0.02", "its_own_atoms'_wavenumbers_cm⁻¹": [878, 439, 347, 295, 292, 192], "formation_energy_eV": {"r²SCAN": 1.79, "HSE06": 2.11, "DD-PBE0": 2.71, "HISS": 3.08, "HSE06, relaxed": 2.14}, "of_which_the_images'_correction_in_r²SCAN_eV": 0.38}, {"charge": "+1", "starting_structures": "11, of which 1 spread the hole over many atoms", "atoms_with_at_least_0.1_of_the_hole's_spin": [{"atom": "O", "its_metals_(and_how_many_O_each_has)": "In at 2.10 Å (6 O), In at 2.15 Å (5 O), In at 2.18 Å (6 O)", "Bader_charge_e": -0.96, "spin": 0.52}, {"atom": "O", "its_metals_(and_how_many_O_each_has)": "In at 2.12 Å (6 O), In at 2.19 Å (5 O), In at 2.22 Å (6 O), In at 2.34 Å (5 O)", "Bader_charge_e": -1.16, "spin": 0.25, "from_the_first_Å": 2.36}], "from_the_chosen_site_Å": 0.13, "film's_change": {"furthest_move": "O by 0.19 Å"}, "atoms_within_3.5_Å_xyz": "O 0.00 0.00 0.00; In -1.12 -0.58 -1.68; In 1.34 1.53 -0.70; In 0.67 -0.56 2.00; O -2.24 0.70 -0.26; O 2.30 0.72 1.02; O -0.29 1.65 -2.17; O -0.74 -2.24 1.62; O 1.80 -2.12 1.00; O 2.31 -1.08 -1.63; O -0.56 1.01 2.84; O -1.03 -2.76 -1.35; In 0.37 -3.31 0.10; In -2.53 1.29 1.76; In -1.56 2.84 -0.90", "formation_energy_eV": {"r²SCAN": 1.09, "HSE06": 1.51, "DD-PBE0": 1.82, "HISS": 2.06, "HSE06, relaxed": 1.51}, "of_which_the_images'_correction_in_r²SCAN_eV": 0.09, "the_hole_as_it_relaxed_in_HSE06_directly,_with_that_method's_lengths_and_spins": {"atoms_with_at_least_0.1_of_the_hole's_spin": [{"atom": "O", "its_metals_(and_how_many_O_each_has)": "In at 2.11 Å (6 O), In at 2.18 Å (5 O), In at 2.22 Å (6 O)", "spin": 0.65}, {"atom": "O", "its_metals_(and_how_many_O_each_has)": "In at 2.12 Å (6 O), In at 2.20 Å (5 O), In at 2.21 Å (6 O), In at 2.35 Å (5 O)", "spin": 0.23, "from_the_first_Å": 2.31}], "from_the_chosen_site_Å": 0.15, "from_the_other_charges'_forms_Å": {"+2": 2.2}, "film's_change": {"furthest_move": "O by 0.22 Å"}, "formation_energy_eV": {"HSE06, relaxed": 1.51}}}], "between_the_charges'_forms_in_r²SCAN_Å": {"+2 and +1": 2.2}, "levels_from_the_conduction_edge_eV": {"(+2/0)": {"r²SCAN": -0.9, "HSE06": -1.05, "DD-PBE0": -1.36, "HISS": -1.54, "HSE06, relaxed": -1.07}, "(+2/+1)": {"r²SCAN": -0.7, "HSE06": -0.6, "DD-PBE0": -0.9, "HISS": -1.02, "HSE06, relaxed": -0.63}, "(+1/0)": {"r²SCAN": -1.09, "HSE06": -1.51, "DD-PBE0": -1.82, "HISS": -2.06, "HSE06, relaxed": -1.51}}, "those_levels_over_the_valence_edge_eV": {"(+2/0)": {"r²SCAN": 0.14, "HSE06": 0.98, "DD-PBE0": 1.36, "HISS": 1.4, "HSE06, relaxed": 1.03}, "(+2/+1)": {"r²SCAN": 0.34, "HSE06": 1.43, "DD-PBE0": 1.82, "HISS": 1.92, "HSE06, relaxed": 1.47}, "(+1/0)": {"r²SCAN": -0.05, "HSE06": 0.53, "DD-PBE0": 0.9, "HISS": 0.88, "HSE06, relaxed": 0.59}}, "correlation_energy_U,_the_second_electron's_level_less_the_first's_eV": {"r²SCAN": -0.39, "HSE06": -0.91, "DD-PBE0": -0.92, "HISS": -1.04, "HSE06, relaxed": -0.89}, "notes": ["In r²SCAN the level (+1/0) is under the valence edge, so that charge's holes would rather be in the band."], "note_on_the_runs": "A run of rough relaxations has up to four, with the time of all and the steps of the longest.", "run_times": ["rough r²SCAN relaxations of a search, in our DFT code, 24 runs (177 atoms): 88 to 1,761 s each on 4 vCPUs (AMD EPYC, Intel Xeon).", "relaxations with a learned potential, and not DFT (177 atoms): 7 s on one shared H100.", "r²SCAN relaxation and single point, in our DFT code, 2 runs (177 atoms): 212 to 340 s each on 8 vCPUs (AMD EPYC).", "single points in HSE06, DD-PBE0, HISS, with the search for lower states, in our DFT code, 2 runs (177 atoms): 43 to 98 s each on one H100.", "HSE06 relaxation and single point, in our DFT code, 3 runs (177 atoms): 25 to 52 s each on one H100.", "r²SCAN force constants by finite differences, in our DFT code, 2 runs (177 atoms): 223 to 941 s each on 8 vCPUs (AMD EPYC, AMD EPYC 9755).", "r²SCAN relaxation and single point, in our DFT code (177 atoms): 12 s on one H200.", "rough r²SCAN relaxations of a search, in our DFT code (177 atoms): 35 s on 8 vCPUs (AMD EPYC).", "single points in HSE06, DD-PBE0, HISS, with the search for lower states, in our DFT code (177 atoms): 38 s on one H200.", "HSE06 relaxation and single point, in our DFT code (177 atoms): 21 s on one H200.", "single points in r²SCAN, HSE06, DD-PBE0, HISS, with the search for lower states, in our DFT code (177 atoms): 131 s on one H200.", "single points in HSE06, with the search for lower states, in our DFT code (177 atoms): 39 s on one H200."]}